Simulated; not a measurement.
{"formula": "Ti3V", "space_group": "Fm-3m", "property": "Bader charges", "method": {"name": "r²SCAN, with Bader's analysis of the density", "program": "our DFT code", "known_error": "In our tests on over 100 crystals, our DFT code's and VASP's mean charges of an element differed by 0.01 e in the median, and by about 0.3 e at most, in perchlorates, where our DFT code's match a calculation with all the electrons."}, "notes": ["Sites are numbered by element in the order of the structure's list, and are given only where an element's atoms differ by 0.05 e or more.", "A Bader charge is not an oxidation state: in a salt it's usually smaller, and in an alloy it also counts how the atoms share the space.", "Our own script averages the atoms' charges, and gives any maximum of the density on a bond between two like atoms of a non-metal or metalloid to those atoms.", "Electrons between the atoms, as in an electride, count as an atom's unless the density has a maximum there.", "The remaining notes are on the crystal's structure and ground state.", "r²SCAN can give a metal moments that are too large, or that the real one lacks, and can choose the wrong order."], "values": {"mean_charges_e": {"Ti": 0.36, "V": -1.08}, "charges_of_unlike_sites_e": {"Ti1": 0.2, "Ti2": 0.44}, "mean_basin_volumes_Å3": {"Ti": 15.3, "V": 21.5}}, "structure": {"cell": {"a": 6.462}, "sites": [["Ti", "4a", 0, 0, 0], ["Ti", "8c", 0.25, 0.25, 0.25], ["V", "4b", 0.5, 0.5, 0.5]], "relaxed_in": "r²SCAN", "starting_structure": "a calculated one from the Alexandria database"}, "ground_state": {"method": "r²SCAN", "program": "our DFT code", "energy_above_hull_meV_per_atom": 0, "magnetic_order": "ferrimagnetic"}, "run_times": {"this_property": ["Our DFT code, r²SCAN single point with Bader charges (4 atoms, 15×15×15 k-mesh, spin-polarised): 36 s on 4 vCPUs (Intel Xeon)."]}}